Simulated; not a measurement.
{"molecule": "HfOBr", "what": "The cross section and rate for the ionisation of bromooxohafnium by electrons, with its polarisability, in the gas", "formula": "BrHfO", "about": "Each species is calculated as one molecule in vacuum, in its lowest form found. Molecules are chosen to fill series, and some have never been made.", "series": ["The ions of MOBr, in the gas", "The ions of Hf(O)X, in the gas", "The ions of HfOBrₙ, in the gas"], "method": {"structure": "The lowest form found of the neutral, a doublet, from starts that the learned potential OrbMol-v2 proposed. It was relaxed in ωB97X-D3(BJ), in PySCF.", "cross_section": "The binary-encounter-Bethe (BEB) model of Kim and Rudd (Phys. Rev. A 50, 3954), a formula with no fitted constant, on the binding and kinetic energies of Hartree–Fock orbitals from PySCF 2.15.1. Those are in def2-TZVP. The level with the largest share (98%) of the orbital that ωB97X-D3(BJ)'s ion lacks is moved to ωB97M-V's vertical ionisation energy, as is any that lies above that, and the others keep Hartree–Fock's energies, which are often too deep. The rates depend strongly on those levels, so they're rougher than the peak. It's the total over all the ions that a collision gives, but leaves out excitation followed by autoionisation. Orbitals of like energies are listed together. Atoms beyond Ne have that basis uncontracted, and SBKJC core potentials, after Huo and Kim (Chem. Phys. Lett. 319, 576). Ionisation from those cores is left out.", "on_G₀W₀'s_levels": "The same sum, on ωB97X-D3(BJ)'s orbitals in that basis, with their binding energies from PySCF's G₀W₀ (density-fitted, by analytic continuation), and with no level moved. Each estimates a band of the photoelectron spectrum, without spin–orbit coupling, though beyond about 20 eV a real band often breaks up into satellites. Levels that DFT puts deeper than 40 eV only keep DFT's energies, and are marked so. A level's make-up is Löwdin's, in the free atoms' orbitals. Each spin has levels of its own, which only roughly stand for the ion's multiplets.", "dipole_and_polarisability": "ωB97M-V without its VV10 term, in PySCF, with all electrons in x2c-TZVPPall and diffuse functions. The polarisability is the electronic part alone, from the dipole in small static fields."}, "checks_against_measurements": ["On 1 measured peak cross section of a transition metal's compound, BEB on Hartree–Fock's levels is off by 0.30 Å² (2.0%), but that is too few to judge. BEB on G₀W₀'s levels is off by 9.7%.", "The rates, and the cross sections away from the peak, aren't checked.", "On 23 measured first photoelectron bands of transition metals' compounds (mostly closed shells), G₀W₀ is off by a mean of 0.25 eV (2.6%) and at most 0.7 eV, which passes the limit of 5% that was set beforehand. Their deeper levels aren't checked.", "On 16 measured polarisabilities (of hydrides, halides, three metallocenes and OsO4), ωB97M-V is off by a mean of 0.31 Å³ (3.6%), which passes the limit of 6% that was set beforehand, as do its trends. It had no case like this one, so this counts as unchecked."], "vertical_ionisation_energy_eV": {"ωB97M-V": 7.69, "PBE0-D3(BJ)": 7.75, "r²SCAN-D4": 7.75, "B2GP-PLYP-D3(BJ)": 7.65, "CCSD(T)": 7.62}, "Hartree–Fock_orbitals_[binding_eV,kinetic_eV,electrons]": [[8.1, 14.9, 1, "moved to the ionisation energy"], [11.4, 24.3, 2], [11.7, 17.6, 2], [12.5, 38.4, 1], [12.5, 49.0, 1], [12.6, 30.2, 1], [13.1, 44.5, 1], [13.1, 50.5, 2], [13.5, 42.7, 1], [13.6, 51.7, 1], [27.7, 14.2, 2], [31.6, 80.6, 2], [46.1, 43.7, 4], [47.2, 43.1, 2], [82.8, 33.0, 2], [558.4, 794.6, 2]], "BEB_cross_section_Å²": {"8 eV": 0.0578, "10 eV": 0.443, "12 eV": 0.868, "15 eV": 2.42, "20 eV": 4.84, "30 eV": 7.55, "50 eV": 9.42, "70 eV": 9.71, "100 eV": 9.3, "200 eV": 7.28, "500 eV": 4.25, "1000 eV": 2.57}, "its_peak": {"eV": 68, "Å²": 9.72}, "BEB_rate_coefficient_for_Maxwellian_electrons_m³_per_s": {"kT = 2 eV": {"value": 5.7e-16, "with_the_methods'_highest_and_lowest_ionisation_energies": [5.5e-16, 5.9e-16]}, "kT = 3 eV": {"value": 3.5e-15, "with_the_methods'_highest_and_lowest_ionisation_energies": [3.4e-15, 3.6e-15]}, "kT = 5 eV": {"value": 1.8e-14, "with_the_methods'_highest_and_lowest_ionisation_energies": [1.8e-14, 1.9e-14]}, "kT = 10 eV": {"value": 8.1e-14, "with_the_methods'_highest_and_lowest_ionisation_energies": [8e-14, 8.1e-14]}}, "on_G₀W₀'s_levels": {"G₀W₀_levels_[binding_eV,kinetic_eV,electrons,make-up]": [[7.9, 17.1, 1, "61% Hf 6s, 24% Hf 5d"], [10.7, 31.8, 2, "70% Br 4p, 28% O 2p"], [11.1, 18.9, 2, "88% Br 4p"], [11.6, 51.6, 4, "71% O 2p"], [11.7, 42.0, 2, "40% O 2p, 38% Br 4p"], [12.4, 29.1, 2, "57% Br 4p, 20% O 2p"], [23.5, 14.7, 2, "91% Br 4s"], [26.5, 82.1, 2, "79% O 2s"], [42.0, 43.3, 6, "97% Hf 5p", "DFT's"], [74.1, 33.5, 2, "98% Hf 5s", "DFT's"], [522.1, 793.9, 2, "100% O 1s", "DFT's"]], "BEB_cross_section_Å²": {"8 eV": 0.0219, "10 eV": 0.364, "12 eV": 1.02, "15 eV": 2.99, "20 eV": 5.59, "30 eV": 8.56, "50 eV": 10.6, "70 eV": 10.9, "100 eV": 10.4, "200 eV": 8.09, "500 eV": 4.7, "1000 eV": 2.84}, "its_peak": {"eV": 66, "Å²": 10.9}, "BEB_rate_coefficient_for_Maxwellian_electrons_m³_per_s": {"kT = 2 eV": 6.1e-16, "kT = 3 eV": 4e-15, "kT = 5 eV": 2.1e-14, "kT = 10 eV": 9.2e-14}, "agreement": "Its first level, at 7.87 eV, is 2% above ωB97M-V's vertical ionisation energy. Its peak is 12% above that on Hartree–Fock's levels, and its rate at kT = 3 eV is 13% above theirs."}, "in_ωB97M-V": {"dipole_moment_D": 4.33, "mean_polarisability_Å³": 13.6}, "atoms_in_ωB97X-D3(BJ)_Å": "Hf 0.000 0.000 0.000; O 1.641 0.461 -0.324; Br -1.630 0.879 -1.677", "run_times": ["ωB97X-D3(BJ) relaxations of a neutral species, with its vibrations, and its single points in four functionals and with spin–orbit coupling, and its ions at that structure, its Hartree–Fock orbitals and its dipole in small fields, in PySCF (3 atoms): 414 s on 4 vCPUs (Intel Xeon).", "ωB97X-D3(BJ) single points of a neutral and its cation, with the neutral's Hartree–Fock orbitals and G0W0 levels, in PySCF (3 atoms): 22 s on 4 vCPUs (AMD EPYC)."]}